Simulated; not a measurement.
{"material": "amorphous SiO₂/largely crystalline HfO₂ with an oxide layer of 75% Gd and 25% Be", "family": "dipole layers between amorphous silica and largely crystalline hafnia", "design": {"dopant": "Be", "codopant": "Gd", "share": 75}, "added_cations_1e14_per_cm2": {"Be": 1.81, "Gd": 5.44}, "method": "Learned potentials made this structure. NEP89 quenched the two films, and PET-MAD relaxed them, and then, with every mass set to 25 u, melted the middle of the stack at 5000 K, held it at 3200 K for 4.5 ps, cooled it to 1400 K in 9 ps and then to 100 K, and relaxed it. r²SCAN in VASP at 420 eV (PAW, Γ point, dipole correction) then relaxed it for up to 12 steps, towards 0.12 eV/Å. Atoms tagged 0 stayed where the potentials put them, and those tagged 2 moved as one body. A threshold shift is the vacuum step of a blank, which is the same stack with a layer of HfO₂, less this stack's. The learned potential is poor for open 4f shells, so it melted Y in place of Gd, and only the DFT relaxation tells the two apart. There Gd is trivalent, with its 4f electrons held in the core, so their levels are left out of the gap. Our DFT code has no PAW file of Eu, Gd or Yb with 4f in the core, so VASP calculated these cells. The undoped ones are our DFT code's.", "check_against_measurements": "This method missed its check: for six elements, differences between mean shifts were 0.32 V off, where 0.25 was allowed and predicting no change gives 0.44. That supports a large change's direction, and not its size. The other quantities are unchecked. No measured shift was compared for Be. Measured with Gd alone, in other stacks: about −0.35 V from a cap of unknown dose, though +0.11 V without the gate's silicon overlayer (Caraveo-Frescas et al., Applied Physics Letters, 2012).", "limits": "There is no silicon channel, gate metal or fixed charge, and the layer was put at the interface by hand. The potentials have no explicit long-range electrostatics. PET-MAD's energies favour large dipoles more than r²SCAN's do, so it probably exaggerates differences between layers. The slab's free faces can set its gap. The melt's height is fixed by an assumed volume for each oxide, which the added thickness mostly repeats.", "note": "This is one small glass. Its step scatters from glass to glass by 0.6 to 1.2 V, depending on the layer, so only the mean of many is a prediction. A state's shares are of its weight inside VASP's PAW spheres, and another division would give other shares.", "zero_of_the_shifts": "The blank only adds HfO₂ to HfO₂, which should shift nothing, yet its vacuum step lies 0.26 ± 0.05 V from that of the stack with no layer, for an unknown cause. So the zero of these shifts is unsure by about that much, and those from the blank were mostly more negative than the measured ones.", "threshold_shift_of_all_cells_V": {"mean": -0.339, "standard_error": 0.062, "cells": 125, "mean_from_the_stack_with_no_layer": -0.072}, "r2SCAN": {"vacuum_step_hafnia_less_silica_eV": -1.937, "slab_gap_eV": 3.907, "highest_filled_state_shares": {"O": 0.96, "Si": 0.01, "Hf": 0.0, "Gd": 0.03, "Be": 0.0}, "lowest_empty_state_shares": {"O": 0.13, "Si": 0.0, "Hf": 0.85, "Gd": 0.01, "Be": 0.0}, "threshold_shift_V": 0.437, "largest_force_left_eV_per_angstrom": 0.38, "dopants": {"Be": {"effective_coordination_number": 3.38, "oxygen_bond_angstrom": 1.594, "share_of_its_oxygens_on_Si": 0.14, "share_of_its_oxygens_on_Hf": 1.0}, "Gd": {"effective_coordination_number": 5.04, "oxygen_bond_angstrom": 2.269, "share_of_its_oxygens_on_Si": 0.5, "share_of_its_oxygens_on_Hf": 0.55}}, "Si_O_Si_bridges": 42, "oxygens_on_one_Si": 13, "O_O_bonds": 0}, "structure_from_the_learned_potentials": {"cell_angstrom": [10.5, 10.5, 29.0], "elements": "O Si O O O O Si O O O Si O O O Si O O Si O Si O Si O O O Si O Si Si O Si Si O O O O Si O O O O O Si O O O O O Si Si Si Si O O O O O O O O Si O O Si Si Si O O Si O Si O O Hf O Hf Hf Hf Hf O Hf O Hf Hf O O Hf O Hf O Hf O Hf O O Hf O O O Hf O Hf O O O O O O O O O O Hf O O O O O O O O O O O Hf Hf Hf O Hf O O Hf O O O O Hf O Hf O Hf O O O Gd O Gd Gd O O O Gd Gd O O Be O O O O Gd O Be", "tags": "0101000010011010010001010111010000100011110111101101010110111110100100111122112212211212121122221111122122211221212221111222122111121211122221211111111111111111111", "positions_angstrom": [[2.121, 7.28, 5.27], [5.992, 8.911, 9.976], [10.264, 1.556, 8.006], [9.606, 2.11, 14.085], [2.691, 8.242, 7.76], [8.355, 8.876, 6.825], [4.831, 10.38, 6.154], [0.05, 10.174, 6.045], [1.296, 2.618, 12.039], [6.27, 8.581, 8.393], [0.687, 0.964, 6.782], [3.238, 1.108, 12.23], [1.623, 2.415, 9.711], [10.127, 7.461, 5.642], [10.105, 5.543, 16.485], [0.096, 8.623, 8.057], [5.405, 4.219, 6.42], [5.35, 5.95, 10.269], [1.073, 3.748, 7.61], [0.381, 2.865, 8.765], [3.674, 9.359, 5.576], [0.366, 3.761, 11.285], [3.021, 3.514, 5.747], [7.4, 3.809, 13.374], [0.8, 4.905, 5.287], [6.549, 7.14, 15.358], [4.374, 7.313, 19.167], [6.964, 5.353, 12.886], [0.868, 6.426, 5.854], [6.086, 5.098, 11.5], [1.425, 3.586, 6.035], [3.498, 0.993, 8.377], [4.831, 1.484, 5.68], [4.603, 10.494, 7.747], [7.052, 10.083, 10.423], [6.742, 6.724, 6.663], [9.913, 8.779, 6.595], [4.023, 2.496, 7.979], [3.235, 0.721, 9.911], [1.31, 5.04, 11.135], [7.809, 7.294, 19.154], [9.219, 8.196, 10.961], [6.857, 8.356, 6.907], [3.769, 5.914, 10.62], [8.517, 5.448, 16.162], [9.991, 3.608, 9.866], [6.082, 7.373, 10.509], [1.055, 6.288, 7.473], [2.294, 6.307, 11.103], [8.6, 8.048, 12.417], [1.317, 7.613, 8.363], [7.189, 0.155, 11.948], [0.813, 2.128, 5.632], [5.738, 0.591, 12.562], [2.126, 0.716, 7.524], [3.792, 9.423, 13.38], [5.556, 2.058, 17.769], [6.137, 9.443, 5.911], [9.586, 3.909, 12.255], [1.554, 7.311, 9.923], [4.324, 10.341, 12.176], [8.063, 6.524, 12.657], [6.166, 6.574, 16.854], [5.452, 5.758, 7.034], [8.648, 2.781, 12.945], [3.242, 7.932, 6.242], [4.287, 6.706, 6.427], [2.148, 7.234, 12.363], [4.372, 2.923, 6.436], [5.309, 5.519, 8.64], [2.093, 1.405, 10.974], [7.594, 9.319, 12.817], [4.357, 9.735, 20.08], [7.723, 5.477, 18.094], [2.54, 3.344, 21.708], [4.29, 4.758, 22.194], [4.216, 5.872, 17.521], [9.307, 2.917, 19.668], [4.29, 10.005, 22.208], [6.044, 5.87, 21.914], [6.142, 8.462, 19.59], [9.539, 3.34, 21.712], [0.79, 4.755, 22.194], [2.666, 8.464, 19.624], [2.277, 4.858, 18.142], [2.54, 0.618, 21.912], [9.799, 8.192, 19.458], [4.289, 8.631, 23.68], [0.746, 0.506, 18.207], [7.786, 3.383, 23.667], [4.301, 0.577, 18.375], [10.031, 5.956, 18.12], [9.541, 2.089, 23.296], [2.539, 8.592, 21.724], [4.286, 3.386, 23.665], [0.791, 10.004, 22.208], [1.565, 9.665, 14.973], [7.91, 9.71, 20.026], [7.54, 1.885, 19.94], [2.131, 3.326, 16.45], [7.901, 8.094, 15.542], [7.792, 4.756, 22.198], [0.79, 6.19, 23.725], [10.123, 9.14, 17.757], [4.291, 0.947, 23.724], [6.037, 3.346, 21.71], [6.038, 8.593, 21.724], [0.738, 4.499, 20.087], [7.82, 4.524, 20.075], [0.791, 0.946, 23.726], [0.793, 3.384, 23.665], [2.562, 9.847, 18.134], [2.54, 7.337, 23.304], [4.197, 1.915, 19.912], [7.796, 6.19, 23.728], [9.54, 0.613, 21.917], [6.042, 0.618, 21.914], [3.406, 7.339, 16.48], [0.602, 1.433, 16.392], [8.108, 1.497, 12.065], [1.132, 7.153, 19.529], [9.541, 5.868, 21.91], [9.538, 8.589, 21.723], [4.29, 6.191, 23.724], [5.861, 3.157, 19.588], [7.789, 10.003, 22.21], [6.04, 2.094, 23.295], [4.436, 0.175, 16.12], [2.516, 3.305, 19.65], [7.136, 1.488, 15.536], [0.749, 9.675, 20.042], [2.541, 2.094, 23.294], [5.909, 4.656, 18.235], [2.539, 5.87, 21.909], [2.846, 2.346, 14.905], [0.73, 2.007, 19.575], [3.479, 9.015, 15.301], [7.79, 0.944, 23.73], [9.542, 7.336, 23.304], [0.79, 8.631, 23.68], [6.042, 7.339, 23.305], [4.195, 4.455, 20.09], [7.786, 8.63, 23.681], [8.683, 3.634, 17.942], [0.699, 8.674, 11.612], [0.487, 6.618, 15.734], [9.08, 2.363, 16.232], [6.645, 9.955, 16.003], [9.191, 1.055, 18.324], [6.017, 9.763, 18.109], [9.886, 8.38, 13.388], [10.231, 8.502, 15.504], [1.325, 1.19, 13.884], [5.481, 8.352, 15.078], [0.269, 4.073, 16.204], [8.061, 0.579, 19.305], [4.661, 9.402, 10.848], [1.032, 0.247, 11.464], [6.246, 5.96, 14.247], [3.977, 4.249, 16.281], [5.114, 2.396, 15.63], [2.668, 2.041, 17.905], [0.93, 5.627, 18.975]]}, "structure_after_r2SCAN": {"cell_angstrom": [10.5, 10.5, 29.0], "elements": "O Si O O O O Si O O O Si O O O Si O O Si O Si O Si O O O Si O Si Si O Si Si O O O O Si O O O O O Si O O O O O Si Si Si Si O O O O O O O O Si O O Si Si Si O O Si O Si O O Hf O Hf Hf Hf Hf O Hf O Hf Hf O O Hf O Hf O Hf O Hf O O Hf O O O Hf O Hf O O O O O O O O O O Hf O O O O O O O O O O O Hf Hf Hf O Hf O O Hf O O O O Hf O Hf O Hf O O O Gd O Gd Gd O O O Gd Gd O O Be O O O O Gd O Be", "tags": "0101000010011010010001010111010000100011110111101101010110111110100100111122112212211212121122221111122122211221212221111222122111121211122221211111111111111111111", "positions_angstrom": [[2.121, 7.28, 5.27], [5.964, 8.902, 9.934], [10.264, 1.556, 8.006], [9.303, 2.092, 14.009], [2.691, 8.242, 7.76], [8.355, 8.876, 6.825], [4.831, 10.38, 6.154], [0.05, 10.174, 6.045], [1.102, 2.614, 12.039], [6.27, 8.581, 8.393], [0.687, 0.964, 6.782], [3.305, 1.361, 12.102], [1.622, 2.478, 9.736], [10.127, 7.461, 5.642], [9.529, 5.319, 16.452], [0.096, 8.623, 8.057], [5.405, 4.219, 6.42], [5.271, 5.947, 10.224], [1.073, 3.748, 7.61], [0.381, 2.865, 8.765], [3.674, 9.359, 5.576], [0.248, 3.796, 11.27], [3.021, 3.514, 5.747], [7.221, 3.754, 13.251], [0.8, 4.905, 5.287], [6.232, 6.968, 15.228], [3.725, 7.107, 18.94], [6.78, 5.286, 12.782], [0.868, 6.426, 5.854], [5.971, 5.02, 11.387], [1.425, 3.586, 6.035], [3.498, 0.993, 8.377], [4.831, 1.484, 5.68], [4.603, 10.494, 7.747], [7.059, 10.049, 10.344], [6.742, 6.724, 6.663], [9.913, 8.779, 6.595], [4.023, 2.496, 7.979], [3.109, 0.67, 9.887], [1.214, 5.06, 11.142], [7.15, 7.0, 19.09], [9.271, 8.12, 10.952], [6.857, 8.356, 6.907], [3.688, 5.873, 10.534], [7.952, 5.251, 16.084], [9.941, 3.602, 9.83], [5.976, 7.376, 10.52], [1.055, 6.288, 7.473], [2.252, 6.283, 11.082], [8.492, 7.967, 12.325], [1.317, 7.613, 8.363], [7.151, 0.145, 11.85], [0.813, 2.128, 5.632], [5.699, 0.59, 12.436], [2.126, 0.716, 7.524], [3.597, 9.538, 13.052], [4.852, 1.865, 17.545], [6.137, 9.443, 5.911], [9.446, 3.956, 12.209], [1.535, 7.343, 9.955], [4.252, 10.49, 11.934], [7.822, 6.504, 12.576], [5.687, 6.45, 16.713], [5.452, 5.758, 7.034], [8.478, 2.802, 12.804], [3.242, 7.932, 6.242], [4.287, 6.706, 6.427], [2.219, 7.115, 12.432], [4.372, 2.923, 6.436], [5.309, 5.519, 8.64], [2.039, 1.471, 10.993], [7.57, 9.317, 12.721], [3.695, 9.456, 19.926], [7.115, 5.217, 17.99], [1.885, 3.008, 21.55], [3.635, 4.422, 22.036], [3.743, 5.809, 17.263], [8.595, 2.575, 19.515], [3.634, 9.669, 22.05], [5.389, 5.534, 21.756], [5.492, 8.23, 19.449], [8.884, 3.004, 21.554], [0.134, 4.419, 22.036], [2.023, 8.241, 19.478], [1.756, 4.743, 18.015], [1.884, 0.282, 21.754], [9.16, 7.752, 19.396], [3.634, 8.295, 23.521], [-0.051, 0.092, 18.133], [7.131, 3.046, 23.509], [3.636, 0.335, 18.13], [9.396, 5.711, 18.105], [8.886, 1.753, 23.138], [1.884, 8.256, 21.566], [3.631, 3.05, 23.507], [0.136, 9.667, 22.05], [1.279, 9.36, 14.43], [7.181, 9.432, 19.932], [6.792, 1.605, 19.772], [1.71, 3.437, 16.299], [7.54, 7.944, 15.481], [7.137, 4.42, 22.04], [0.134, 5.854, 23.567], [9.412, 8.757, 17.767], [3.635, 0.611, 23.566], [5.382, 3.009, 21.552], [5.382, 8.257, 21.566], [0.161, 4.222, 19.936], [7.177, 4.21, 19.931], [0.135, 0.61, 23.568], [0.138, 3.048, 23.507], [1.87, 9.658, 18.015], [1.885, 7.001, 23.145], [3.51, 1.617, 19.668], [7.14, 5.853, 23.57], [8.884, 0.276, 21.758], [5.387, 0.282, 21.756], [2.982, 7.211, 16.132], [-0.335, 0.429, 16.149], [8.054, 1.507, 11.884], [0.551, 6.876, 19.432], [8.886, 5.532, 21.752], [8.883, 8.253, 21.565], [3.635, 5.855, 23.565], [5.171, 2.904, 19.397], [7.133, 9.667, 22.052], [5.385, 1.758, 23.137], [3.89, -0.095, 15.9], [1.861, 3.044, 19.462], [6.61, 1.287, 15.38], [0.099, 9.355, 19.929], [1.886, 1.758, 23.136], [5.277, 4.48, 18.11], [1.884, 5.534, 21.751], [2.245, 2.194, 14.877], [0.043, 1.736, 19.329], [3.158, 8.78, 14.82], [7.135, 0.608, 23.571], [8.886, 7.0, 23.145], [0.135, 8.295, 23.521], [5.387, 7.003, 23.147], [3.553, 4.129, 19.968], [7.13, 8.294, 23.523], [8.039, 3.353, 17.806], [0.738, 8.639, 11.843], [-0.019, 6.381, 15.772], [8.549, 2.063, 16.092], [6.175, 9.757, 15.938], [8.446, 0.732, 18.245], [5.386, 9.607, 18.015], [9.686, 8.161, 13.409], [9.945, 8.424, 15.504], [0.815, 1.027, 13.796], [5.155, 8.153, 14.809], [-0.291, 3.817, 16.241], [7.281, 0.276, 19.181], [4.633, 9.476, 10.679], [1.031, 0.263, 11.538], [5.97, 5.797, 14.114], [3.517, 4.206, 16.018], [4.546, 2.182, 15.359], [1.998, 1.989, 17.624], [0.381, 5.385, 18.879]]}, "run_times": ["melt and quench of 2 cells with the learned potential PET-MAD, 64 runs (163 atoms): 2,070 to 7,181 s each on 4 vCPUs (AMD EPYC, Intel Xeon).", "r²SCAN relaxation in VASP, 127 runs (163 atoms): 736 to 7,932 s each on 16 vCPUs (AMD EPYC, Intel Xeon).", "HSE06 single point in VASP, 4 runs (163 atoms): 1,262 to 3,246 s each on 16 vCPUs (AMD EPYC)."]}